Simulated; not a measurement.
{"formula": "Zr3S", "space_group": "I-4", "property": "Bader charges", "method": {"name": "r²SCAN, with Bader's analysis of the density", "program": "our DFT code", "known_error": "In our tests on over 100 crystals, our DFT code's and VASP's mean charges of an element differed by 0.01 e in the median, and by about 0.3 e at most, in perchlorates, where our DFT code's match a calculation with all the electrons."}, "notes": ["Sites are numbered by element in the order of the structure's list, and are given only where an element's atoms differ by 0.05 e or more.", "A Bader charge is not an oxidation state: in a salt it's usually smaller, and in an alloy it also counts how the atoms share the space.", "Our own script averages the atoms' charges, and gives any maximum of the density on a bond between two like atoms of a non-metal or metalloid to those atoms.", "Electrons between the atoms, as in an electride, count as an atom's unless the density has a maximum there."], "structure": {"cell": {"a": 10.881, "c": 5.266}, "sites": [["Zr", "8g", 0.0232, 0.1363, 0.2281], ["Zr", "8g", 0.0862, 0.6052, 0.0165], ["Zr", "8g", 0.1795, 0.7164, 0.5113], ["S", "8g", 0.0398, 0.2081, 0.7232]], "relaxed_in": "r²SCAN", "starting_structure": "a calculated one from the Alexandria database"}, "values": {"mean_charges_e": {"Zr": 0.57, "S": -1.71}, "charges_of_unlike_sites_e": {"Zr1": 0.77, "Zr2": 0.53, "Zr3": 0.41}, "mean_basin_volumes_Å3": {"Zr": 19.1, "S": 20.7}}, "ground_state": {"method": "r²SCAN", "program": "our DFT code", "energy_above_hull_meV_per_atom": 58, "magnetic_order": "none"}, "notes_on_the_results": {"notes": ["The remaining notes are on the crystal's structure and ground state.", "Another structure of this formula, one from Alexandria in space group Cmcm, lies 30 meV per atom below the crystal."]}, "run_times": {"this_property": ["Our DFT code, r²SCAN single point with Bader charges (16 atoms, 320 k-points): 26 s on 16 vCPUs (AMD EPYC)."]}}